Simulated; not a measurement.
{"formula": "CuGaTeSe", "space_group": "Cc", "property": "second-order optical susceptibility", "method": {"name": "r²SCAN perturbation theory to third order, for the electrons at low frequency with the ions held, on the structure from r²SCAN+rVV10", "program": "The DFT code, with our own scripts for the figures over directions", "known_error": "The error of these figures isn't known, since our tests against measurement counted no such run."}, "notes": ["The response has local fields but no excitons, and keeps r²SCAN's own gap, which is about 0.7 eV on its k-mesh, though a mesh can miss the band edges.", "Copper's filled 3d levels lie too high in r²SCAN, which often makes the gap far too narrow, so the electrons' response may be several times too large.", "The values leave out spin–orbit coupling.", "The remaining notes are on the crystal's structure and ground state.", "r²SCAN+rVV10 puts Cu's and Ag's filled d levels too high, so such a compound's gap is typically 0.6 to 1.1 eV too narrow, and can close."], "caution": "Some of these results are doubtful; see the notes after them.", "structure": {"cell": {"a": 8.189, "b": 8.187, "c": 7.026, "beta": 125.01}, "sites": [["Cu", "4a", 0, 0.138, 0], ["Ga", "4a", 0.0242, 0.3854, 0.4995], ["Te", "4a", 0.1337, 0.1195, 0.7503], ["Se", "4a", 0.1417, 0.3725, 0.2492]], "relaxed_in": "r²SCAN+rVV10", "starting_structure": "a calculated one from the Open Quantum Materials Database"}, "values": {"powder_d_pm_per_V": null, "largest_d_with_pump_and_harmonic_polarised_alike_pm_per_V": null}, "ground_state": {"method": "r²SCAN+rVV10", "program": "dft", "energy_above_hull_meV_per_atom": 14, "magnetic_order": "none"}, "notes_on_the_results": {"notes": ["This run failed a check, so its figures are only in these notes, as calculated, and aren't given as values. In r²SCAN+rVV10 the least direct gap is only 0.67 eV, under our limit of 0.7 eV, below which a response of third order depends strongly on the gap, and may not be converged.", "d = χ⁽²⁾/2 in pm/V, with x along a, y along b and z normal to both: d₃₂ = +133, d₃₁ = −129, d₁₃ = −28.1, d₁₂ = −12.2, d₁₁ = −2.18, d₃₃ = +1.78, and symmetry gives the rest.", "Kurtz and Perry's root mean square over orientations, as for a powder, is 113 pm/V. With the pump and its harmonic polarised alike, d reaches 174 pm/V, at θ = 52° from z and φ = 0° from x.", "The electrons' refractive index at low frequency is 3.224 for light polarised at θ = 57° from z and φ = 0° from x; 3.253 along b; 3.311 at θ = 33° from z and φ = 180° from x (x lies along a, and z is normal to a and b). Miller's ratio, the powder's d over the cube of the mean susceptibility of 9.65, is 0.126 pm/V. The run bounds its own numerical error at 0.23 pm/V in an entry of d."]}, "run_times": {"this_property": ["r²SCAN DFPT Raman tensors and χ⁽²⁾ with their ground state (8 atoms, 4×4×4 k-mesh, 567-point k-mesh for the density and further k-points of its own for the field's response): 20 min on 16 vCPUs (AMD EPYC)."]}}